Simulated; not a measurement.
{"formula": "GaSe", "space_group": "R-3m", "property": "electronic permittivity and Born charges", "method": {"name": "HSE06 perturbation theory, with the ions held, on the structure from r²SCAN+rVV10", "program": "dft", "known_error": "In our tests of HSE06 on 19 crystals without moments, the electronic permittivity was typically 2% from the measured one, and at worst 35% too low."}, "notes": ["The indices and the reflectance, at normal incidence, hold well below the gap and above the vibrations, and the polarisability is by Clausius and Mossotti's relation. A single permittivity is a mean over directions, and the single index and the reflectance follow from the mean electronic permittivity. The principal indices are listed lowest first, and the birefringence is their spread.", "Tensors have x along a and y in the plane of a and b, and a Born tensor is that of the atom at its site's listed position, with a row for each direction of the field.", "The structure's stability wasn't tested in HSE06.", "The remaining notes are on the crystal's structure and ground state.", "The gap in r²SCAN+rVV10 is typically 20 to 30% too narrow, by our tests."], "caution": "Some of these results are doubtful; see the notes after them.", "structure": {"cell": {"a": 3.765, "c": 24.049}, "sites": [["Ga", "6c", 0, 0, 0.0504], ["Se", "6c", 0, 0, 0.235]], "relaxed_in": "r²SCAN+rVV10", "starting_structure": "a calculated one from the Alexandria database"}, "values": {"electronic_permittivity": 6.63, "refractive_index": 2.58, "principal_refractive_indices": [2.358, 2.677, 2.677], "birefringence": 0.319, "reflectance_below_the_gap": 0.194, "electronic_polarisability_Å3_per_formula_unit": 7.66, "electronic_permittivity_tensor": [[7.17, 0, 0], [0, 7.17, 0], [0, 0, 5.56]], "born_charges_e": [{"site": "Ga", "mean": 1.84, "tensor": [[2.31, 0, 0], [0, 2.31, 0], [0, 0, 0.89]]}, {"site": "Se", "mean": -1.84, "tensor": [[-2.31, 0, 0], [0, -2.31, 0], [0, 0, -0.89]]}]}, "measured": ["Measured on GaSe (phase not stated): electronic permittivity 7.443 (high frequency).", "Measured on GaSe (phase not stated): electronic permittivity 7 (single crystal, optical dielectric constant).", "Measured on GaSe (phase not stated): refractive index 2.94 (at 589 nm).", "Measured on GaSe (phase not stated): refractive index 3 (at 514 nm, coarsely rounded value).", "Measured on GaSe (phase not stated): refractive index 3 (at 514 nm).", "Measured on GaSe (P-6m2): size of the birefringence 0.34.", "Measured on GaSe (hexagonal, P-6m2): size of the birefringence 0.34 (approximate)."], "ground_state": {"method": "r²SCAN+rVV10", "program": "dft", "energy_above_hull_meV_per_atom": 0, "magnetic_order": "none"}, "notes_on_the_results": {"notes": ["Those differ slightly, which adds to the error of any difference between the runs, and can by itself fail a check.", "The field's k-mesh was a little too coarse. So HSE06's response is corrected by two thirds of the change that r²SCAN shows from that mesh to a converged one, since HSE06's electronic permittivity changed by about that share in our tests. Uncorrected, the mean electronic permittivity is 6.49.", "Where the gap without exact exchange is narrow or closed, as it is here, HSE06's electronic permittivity can be far off."]}, "run_times": {"this_property": ["HSE06 single point (4 atoms, 100 k-points): 9 s on 16 vCPUs (AMD EPYC).", "HSE06 DFPT permittivity and Born charges with their ground state (4 atoms, 100 k-points): 4.6 min on 16 vCPUs (AMD EPYC).", "r²SCAN DFPT permittivity and Born charges with their ground state (4 atoms, 100 k-points): 64 s on 4 vCPUs (AMD EPYC).", "r²SCAN DFPT permittivity and Born charges with their ground state (4 atoms, 256 k-points, 1,372-point k-mesh for the density and further k-points of its own for the field's response): 2.1 min on 4 vCPUs (AMD EPYC).", "Together these used 89 vCPU-minutes."]}}